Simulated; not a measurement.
{"material": "amorphous SiO₂/largely crystalline HfO₂ with an oxide layer of 75% Nb and 25% Sr", "family": "dipole layers between amorphous silica and largely crystalline hafnia", "design": {"dopant": "Sr", "codopant": "Nb", "share": 75}, "added_cations_1e14_per_cm2": {"Nb": 5.44, "Sr": 1.81}, "method": "Learned potentials made this structure. NEP89 quenched the two films, and PET-MAD relaxed them, and then, with every mass set to 25 u, melted the middle of the stack at 5000 K, held it at 3200 K for 4.5 ps, cooled it to 1400 K in 9 ps and then to 100 K, and relaxed it. r²SCAN at 500 eV (PAW, Γ point, dipole correction) then relaxed it for up to 12 steps, towards 0.12 eV/Å. Atoms tagged 0 stayed where the potentials put them, and those tagged 2 moved as one body. The undoped stacks' and crystalline oxides' values were calculated beforehand in the DFT code, with the same PAW files. A threshold shift is the vacuum step of a blank, which is the same stack with a layer of HfO₂, less this stack's.", "check_against_measurements": "This method missed its check: for six elements, differences between mean shifts were 0.32 V off, where 0.25 was allowed and predicting no change gives 0.44. That supports a large change's direction, and not its size. The other quantities are unchecked. No measured shift was compared for Nb. Measured with Sr alone, in other stacks: the most negative of five caps of unknown dose (Kirsch et al., Applied Physics Letters, 2008), whose shifts were 0.25 to 0.6 V in size (Sivasubramani et al., VLSI Symposium 2007).", "limits": "There is no silicon channel, gate metal or fixed charge, and the layer was put at the interface by hand. The potentials have no explicit long-range electrostatics. PET-MAD's energies favour large dipoles more than r²SCAN's do, so it probably exaggerates differences between layers. The slab's free faces can set its gap. The melt's height is fixed by an assumed volume for each oxide, which the added thickness mostly repeats.", "note": "This is one small glass. Its step scatters from glass to glass by 0.6 to 1.2 V, depending on the layer, so only the mean of many is a prediction. A state's shares are as the DFT code divides it among the atoms, and another division would give other shares.", "zero_of_the_shifts": "The blank only adds HfO₂ to HfO₂, which should shift nothing, yet its vacuum step lies 0.26 ± 0.05 V from that of the stack with no layer, for an unknown cause. So the zero of these shifts is unsure by about that much, and those from the blank were mostly more negative than the measured ones.", "threshold_shift_of_all_cells_V": {"mean": -0.516, "standard_error": 0.071, "cells": 128, "mean_from_the_stack_with_no_layer": -0.252}, "r2SCAN": {"vacuum_step_hafnia_less_silica_eV": -0.532, "slab_gap_eV": 3.466, "highest_filled_state_shares": {"O": 0.95, "Si": 0.0, "Hf": 0.05, "Nb": 0.0, "Sr": 0.0}, "lowest_empty_state_shares": {"O": 0.32, "Si": 0.0, "Hf": 0.03, "Nb": 0.64, "Sr": 0.0}, "threshold_shift_V": -0.202, "largest_force_left_eV_per_angstrom": 0.109, "dopants": {"Nb": {"effective_coordination_number": 5.01, "oxygen_bond_angstrom": 1.957, "share_of_its_oxygens_on_Si": 0.14, "share_of_its_oxygens_on_Hf": 0.75}, "Sr": {"effective_coordination_number": 4.59, "oxygen_bond_angstrom": 2.488, "share_of_its_oxygens_on_Si": 0.22, "share_of_its_oxygens_on_Hf": 0.44}}, "Si_O_Si_bridges": 43, "oxygens_on_one_Si": 10, "O_O_bonds": 0}, "structure_from_the_learned_potentials": {"cell_angstrom": [10.5, 10.5, 30.0], "elements": "O O Si O O O O O O O Si O O O Si Si O O Si Si O O Si Si O O Si O Si Si O Si Si Si Si Si O Si Si O Si O Si O O O O O Si O O O O O O Si O O O O O O O Si O O Si O O O O O O Hf Hf Hf O O O Hf O O O O O Hf O O O Hf Hf Hf O O O Hf O O O O O Hf O O O O O O O Hf O O O O Hf O Hf O O Hf Hf O O O Hf O O O O O Hf O Hf Hf Hf Hf O Hf O O O Hf O Hf O O O Nb O O O O O O O Nb Nb O O Nb Sr O O Sr Nb O Nb O O", "tags": "1010001011010010111101101000001110001111111110101111000010000010000101112211222121112211111212222121121221212212111112122111222222211112111222211111111111111111111111111", "positions_angstrom": [[6.191, 1.537, 10.982], [10.096, 2.97, 6.262], [2.922, 9.439, 10.543], [10.276, 7.886, 8.385], [8.275, 9.634, 7.742], [0.673, 5.413, 7.504], [8.469, 5.357, 10.288], [6.567, 9.819, 5.597], [1.125, 6.369, 9.972], [3.974, 8.956, 14.735], [7.968, 6.648, 6.611], [7.849, 6.233, 13.387], [10.433, 0.871, 7.807], [6.603, 4.826, 8.603], [8.956, 7.391, 13.635], [10.237, 1.318, 6.252], [2.408, 6.52, 14.632], [7.285, 2.216, 13.306], [7.577, 1.759, 11.789], [1.45, 5.068, 10.878], [8.426, 7.992, 5.755], [3.704, 2.47, 11.372], [6.448, 5.403, 13.082], [3.906, 7.888, 8.161], [3.936, 8.388, 9.69], [9.047, 0.356, 5.628], [1.273, 0.52, 8.638], [5.052, 3.951, 6.781], [8.095, 9.594, 6.129], [8.754, 8.41, 8.694], [6.328, 4.35, 14.298], [4.709, 1.203, 11.533], [3.11, 2.755, 9.879], [2.573, 0.771, 6.098], [4.541, 2.48, 7.232], [5.128, 10.182, 6.262], [3.969, 0.167, 10.527], [6.584, 2.773, 14.664], [8.074, 9.324, 11.637], [3.101, 8.635, 11.915], [6.841, 5.433, 10.148], [9.137, 8.397, 12.425], [1.189, 5.692, 13.938], [2.629, 4.301, 10.052], [1.735, 5.481, 12.414], [2.347, 10.496, 7.533], [3.003, 2.023, 19.791], [4.578, 6.407, 8.012], [9.289, 3.953, 10.218], [0.172, 4.095, 11.015], [6.051, 6.822, 10.355], [8.474, 2.764, 10.911], [7.896, 7.128, 8.18], [5.435, 1.147, 6.944], [3.135, 2.264, 6.436], [9.962, 4.317, 7.224], [8.408, 0.371, 11.874], [4.354, 2.448, 8.839], [2.32, 7.533, 7.922], [6.473, 6.124, 6.254], [8.878, 5.3, 6.501], [1.109, 0.936, 5.417], [5.225, 6.492, 13.124], [0.96, 6.769, 8.398], [9.624, 3.639, 8.671], [4.681, 8.892, 7.147], [5.628, 5.337, 7.405], [1.814, 1.891, 9.365], [3.78, 10.468, 5.338], [8.403, 8.903, 10.134], [6.431, 4.68, 11.602], [1.503, 9.866, 9.833], [5.76, 5.669, 22.651], [7.015, 2.167, 24.233], [5.016, 7.848, 11.699], [5.724, 2.156, 20.305], [8.483, 5.671, 22.838], [5.761, 2.167, 22.651], [5.723, 0.418, 24.607], [6.374, 1.406, 17.226], [5.721, 7.424, 24.607], [4.893, 0.461, 21.083], [0.736, 4.464, 14.85], [4.657, 5.417, 18.932], [0.468, 3.919, 24.599], [9.599, 7.419, 23.126], [9.803, 7.356, 21.026], [1.691, 3.796, 20.533], [4.514, 3.801, 20.948], [3.312, 0.489, 18.544], [0.999, 9.34, 20.538], [7.017, 9.166, 24.233], [3.361, 0.63, 16.614], [3.235, 2.17, 22.847], [5.763, 9.164, 22.649], [9.597, 3.919, 23.125], [0.469, 0.418, 24.6], [4.627, 7.306, 20.966], [8.485, 9.168, 22.839], [1.762, 7.425, 20.486], [7.885, 10.277, 17.55], [4.347, 7.422, 23.137], [8.004, 7.501, 17.463], [8.164, 7.417, 24.656], [2.909, 3.919, 24.659], [5.041, 2.707, 18.442], [5.721, 3.921, 24.608], [7.224, 6.242, 19.662], [8.162, 3.919, 24.651], [1.76, 9.168, 24.232], [5.975, 7.653, 15.974], [0.467, 7.419, 24.6], [6.998, 3.771, 20.596], [9.653, 4.192, 21.026], [5.765, 5.451, 20.67], [1.971, 0.423, 21.396], [8.557, 3.902, 19.315], [0.511, 5.663, 22.643], [10.113, 2.478, 19.113], [1.761, 5.667, 24.231], [7.016, 5.669, 24.232], [4.63, 5.724, 16.367], [2.156, 5.55, 18.939], [9.978, 0.515, 20.895], [9.598, 0.42, 23.127], [3.233, 9.172, 22.847], [2.908, 0.42, 24.662], [3.233, 5.671, 22.845], [0.508, 2.167, 22.645], [8.164, 0.418, 24.654], [4.349, 0.42, 23.138], [10.143, 0.906, 16.895], [6.214, 6.231, 17.6], [3.338, 7.228, 19.102], [5.492, 9.17, 20.279], [4.349, 3.921, 23.136], [2.463, 3.292, 17.514], [0.626, 5.629, 20.461], [7.616, 1.907, 18.909], [0.51, 9.164, 22.645], [8.481, 2.168, 22.838], [1.762, 2.168, 24.231], [2.907, 7.419, 24.66], [8.637, 7.73, 19.466], [3.117, 9.26, 19.535], [2.868, 7.742, 17.154], [6.11, 10.322, 15.814], [3.195, 3.863, 19.008], [4.874, 0.607, 13.001], [9.827, 5.678, 18.887], [5.29, 7.888, 18.576], [6.538, 9.012, 12.039], [8.543, 8.36, 14.898], [10.023, 9.17, 18.961], [5.364, 0.188, 18.713], [4.038, 0.372, 14.739], [7.319, 8.941, 16.218], [1.17, 0.49, 19.022], [7.606, 4.73, 17.61], [1.075, 1.876, 20.638], [1.29, 2.253, 15.705], [7.537, 2.485, 15.944], [7.406, 9.053, 20.196], [9.606, 5.656, 16.462], [3.797, 7.242, 15.651], [5.199, 2.095, 15.247], [9.545, 0.63, 18.514], [2.475, 0.943, 14.139], [10.359, 6.701, 14.042]]}, "structure_after_r2SCAN": {"cell_angstrom": [10.5, 10.5, 30.0], "elements": "O O Si O O O O O O O Si O O O Si Si O O Si Si O O Si Si O O Si O Si Si O Si Si Si Si Si O Si Si O Si O Si O O O O O Si O O O O O O Si O O O O O O O Si O O Si O O O O O O Hf Hf Hf O O O Hf O O O O O Hf O O O Hf Hf Hf O O O Hf O O O O O Hf O O O O O O O Hf O O O O Hf O Hf O O Hf Hf O O O Hf O O O O O Hf O Hf Hf Hf Hf O Hf O O O Hf O Hf O O O Nb O O O O O O O Nb Nb O O Nb Sr O O Sr Nb O Nb O O", "tags": "1010001011010010111101101000001110001111111110101111000010000010000101112211222121112211111212222121121221212212111112122111222222211112111222211111111111111111111111111", "positions_angstrom": [[6.238, 1.493, 10.901], [10.096, 2.97, 6.262], [2.934, 9.437, 10.53], [10.276, 7.886, 8.385], [8.275, 9.634, 7.742], [0.673, 5.413, 7.504], [8.475, 5.359, 10.283], [6.567, 9.819, 5.597], [1.135, 6.361, 9.964], [4.144, 8.829, 14.571], [7.968, 6.648, 6.611], [7.893, 6.194, 13.312], [10.433, 0.871, 7.807], [6.603, 4.826, 8.603], [9.033, 7.327, 13.562], [10.237, 1.318, 6.252], [2.464, 6.425, 14.612], [7.32, 2.16, 13.248], [7.609, 1.711, 11.736], [1.472, 5.048, 10.845], [8.426, 7.992, 5.755], [3.748, 2.452, 11.359], [6.485, 5.366, 13.047], [3.906, 7.888, 8.161], [3.942, 8.371, 9.69], [9.047, 0.356, 5.628], [1.273, 0.52, 8.638], [5.052, 3.951, 6.781], [8.095, 9.594, 6.129], [8.754, 8.41, 8.694], [6.381, 4.294, 14.24], [4.756, 1.176, 11.474], [3.12, 2.737, 9.88], [2.573, 0.771, 6.098], [4.541, 2.48, 7.232], [5.128, 10.182, 6.262], [3.983, 0.162, 10.469], [6.625, 2.716, 14.604], [8.128, 9.28, 11.646], [3.112, 8.647, 11.908], [6.844, 5.44, 10.144], [9.239, 8.348, 12.361], [1.269, 5.61, 13.879], [2.642, 4.283, 10.016], [1.843, 5.437, 12.363], [2.347, 10.496, 7.533], [3.142, 1.963, 19.692], [4.578, 6.407, 8.012], [9.296, 3.954, 10.218], [0.18, 4.1, 11.014], [6.056, 6.825, 10.392], [8.507, 2.743, 10.895], [7.896, 7.128, 8.18], [5.435, 1.147, 6.944], [3.135, 2.264, 6.436], [9.962, 4.317, 7.224], [8.465, 0.335, 11.838], [4.354, 2.448, 8.839], [2.32, 7.533, 7.922], [6.473, 6.124, 6.254], [8.878, 5.3, 6.501], [1.109, 0.936, 5.417], [5.253, 6.451, 13.125], [0.96, 6.769, 8.398], [9.624, 3.639, 8.671], [4.681, 8.892, 7.147], [5.628, 5.337, 7.405], [1.818, 1.885, 9.365], [3.78, 10.468, 5.338], [8.357, 8.886, 10.12], [6.434, 4.647, 11.567], [1.508, 9.865, 9.83], [5.859, 5.616, 22.555], [7.114, 2.114, 24.136], [5.038, 7.864, 11.754], [5.797, 2.106, 20.226], [8.582, 5.618, 22.741], [5.86, 2.114, 22.554], [5.822, 0.365, 24.511], [6.468, 1.348, 17.169], [5.82, 7.371, 24.51], [4.991, 0.404, 20.998], [0.797, 4.362, 14.751], [4.784, 5.367, 18.829], [0.567, 3.866, 24.502], [9.699, 7.366, 23.029], [9.922, 7.319, 20.921], [1.815, 3.74, 20.427], [4.611, 3.762, 20.848], [3.376, 0.408, 18.448], [1.09, 9.272, 20.458], [7.116, 9.113, 24.136], [3.452, 0.519, 16.513], [3.335, 2.117, 22.75], [5.863, 9.111, 22.552], [9.697, 3.866, 23.028], [0.568, 0.366, 24.503], [4.733, 7.246, 20.87], [8.584, 9.115, 22.742], [1.881, 7.366, 20.392], [7.98, 10.21, 17.478], [4.446, 7.369, 23.04], [8.119, 7.438, 17.376], [8.264, 7.364, 24.559], [3.009, 3.866, 24.562], [5.167, 2.681, 18.342], [5.821, 3.868, 24.511], [7.383, 6.133, 19.58], [8.262, 3.866, 24.554], [1.859, 9.115, 24.136], [6.085, 7.581, 15.896], [0.567, 7.366, 24.503], [7.087, 3.704, 20.506], [9.757, 4.159, 20.936], [5.879, 5.396, 20.576], [2.077, 0.36, 21.292], [8.655, 3.863, 19.255], [0.61, 5.61, 22.546], [10.22, 2.414, 19.094], [1.86, 5.614, 24.135], [7.116, 5.616, 24.136], [4.779, 5.614, 16.241], [2.288, 5.498, 18.846], [10.079, 0.435, 20.792], [9.698, 0.367, 23.03], [3.332, 9.119, 22.75], [3.008, 0.367, 24.565], [3.333, 5.618, 22.749], [0.607, 2.114, 22.548], [8.264, 0.365, 24.558], [4.448, 0.367, 23.041], [10.208, 0.933, 16.855], [6.335, 6.156, 17.512], [3.465, 7.174, 19.017], [5.6, 9.119, 20.198], [4.449, 3.868, 23.039], [2.556, 3.223, 17.413], [0.745, 5.578, 20.364], [7.734, 1.845, 18.823], [0.609, 9.111, 22.548], [8.58, 2.115, 22.742], [1.861, 2.116, 24.134], [3.007, 7.366, 24.563], [8.739, 7.679, 19.372], [3.238, 9.193, 19.444], [3.092, 7.685, 17.049], [6.188, 10.245, 15.756], [3.316, 3.807, 18.886], [4.965, 0.54, 12.915], [9.96, 5.61, 18.789], [5.45, 7.822, 18.514], [6.62, 8.942, 12.116], [8.645, 8.287, 14.83], [10.134, 9.115, 18.862], [5.445, 0.154, 18.633], [4.13, 0.255, 14.659], [7.415, 8.883, 16.154], [1.28, 0.44, 18.926], [7.723, 4.667, 17.507], [1.2, 1.825, 20.544], [1.393, 2.152, 15.568], [7.597, 2.434, 15.865], [7.516, 8.997, 20.109], [9.71, 5.563, 16.382], [3.951, 7.13, 15.53], [5.25, 2.015, 15.158], [9.621, 0.573, 18.465], [2.56, 0.777, 14.039], [10.422, 6.598, 13.939]]}, "run_times": ["melt and quench of 2 cells with the learned potential PET-MAD, 64 runs (169 atoms): 2,205 to 4,944 s each on 4 vCPUs (AMD EPYC, Intel Xeon).", "r²SCAN relaxation, 128 runs (169 atoms): 111 to 1,099 s each on 16 vCPUs (AMD EPYC, Intel Xeon).", "HSE06 single point, 4 runs (169 atoms): 455 to 618 s each on 16 vCPUs (AMD EPYC)."]}